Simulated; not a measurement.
{"formula": "CsK2Sb", "space_group": "Fm-3m", "property": "point defect", "of": {"defect": "K vacancy"}, "method": {"name": "r²SCAN+rVV10 supercell at one k-point, searched from several starting structures in PBEsol, corrected for its size, and set against HSE06's band edges", "program": "VASP 6.6.1, with our DFT code for the band edges and the permittivity, and pydefect 0.10.1 for the correction"}, "notes": ["Charges from +1 to −1 were calculated, in a supercell of 48 atoms whose images lie 12.1 Å apart. There, at one mean-value k-point, away from Γ, VASP relaxed five defect structures with PBEsol, and then, with r²SCAN+rVV10, the best at each charge that the defect held. A relaxation stops, often at its first step in the second functional, once it is predicted to gain under 4 meV more in the first or 8 meV in the second, and that gain is counted. One that runs out of steps may have up to 50 meV left. The size correction (after Kumagai and Oba) uses a static permittivity of 13.3.", "The remaining notes are on the crystal's structure and ground state.", "The gap in r²SCAN+rVV10 is typically 20 to 30% too narrow, by our tests.", "With spin–orbit coupling a gap in r²SCAN+rVV10 is usually too narrow, so it needn't be nearer the real one than the gap without."], "caution": "Some of these results are doubtful; see the notes after them.", "structure": {"cell": {"a": 8.547}, "sites": [["Cs", "4a", 0, 0, 0], ["K", "8c", 0.25, 0.25, 0.25], ["Sb", "4b", 0.5, 0.5, 0.5]], "relaxed_in": "r²SCAN+rVV10", "starting_structure": "a calculated one from the Materials Project"}, "values": {"host_band_gap_eV": 1.77, "stable_charges": [0, -1], "further_charges_may_be_stable": true, "transition_levels": [{"charges": "0/-1", "above_valence_band_eV": null, "below_conduction_band_eV": null}], "formation_energy_with_fermi_level_at_valence_band_top_eV": {"0": null, "-1": 0.72}, "formation_energy_with_fermi_level_in_mid_gap_eV": -0.17, "growth_for_these_energies": {"favours_the_defect": "most", "chemical_potentials_from_elements_at_0_K_eV": {"K": -0.57}, "in_equilibrium_with": ["solid CsSb from the Materials Project"]}, "opposite_growth": {"chemical_potentials_from_elements_at_0_K_eV": {"K": 0.0}, "in_equilibrium_with": ["elemental K"], "adds_to_formation_energy_eV": 0.57}}, "ground_state": {"method": "r²SCAN+rVV10", "program": "our DFT code", "energy_above_hull_meV_per_atom": 0, "magnetic_order": "none"}, "notes_on_the_results": {"notes": ["Aligned by the mean electrostatic potential, HSE06's valence-band top lies 0.20 eV below r²SCAN+rVV10's, and its conduction-band bottom 0.12 eV below r²SCAN+rVV10's, whose gap is 1.69 eV with the supercell's settings. These values leave out spin–orbit coupling, which narrows the ground state's gap by 0.15 eV. Unless it is said below, a deep level stays put while those edges move, so its depth changes by that edge's shift.", "The level (0/−1) isn't settled: at a charge of 0, no state was found that holds its hole, but with a calculated band mass of 2.4 free-electron masses that would be bound too tightly for a hydrogen-like model. It isn't known whether the defect can turn positive.", "At a charge of −1, its 4 nearest Cs (at first 3.70 Å away) move about 0.75 Å inwards, its 4 nearest Sb (at first 3.70 Å away) move about 0.1 Å outwards, and its 6 nearest K (at first 4.27 Å away) move about 0.15 Å outwards.", "These further numbers aren't settled. With a calculated band mass of 2.4 free-electron masses, a hydrogen-like model would bind the hole at a charge of 0 by roughly 0.18 eV, though it doesn't hold for so tight an orbit.", "These numbers aren't settled, and are only for information. With the Fermi level at the valence-band top, the formation energy came out at 0.54 eV or less at a charge of 0. A bound isn't a run's energy, but that of the next charge with a weakly bound carrier added.", "With the Fermi level less than 1.05 eV below the conduction-band bottom its energy is below zero, so it would form until it had pushed the Fermi level back."], "on_the_method": {"known_error": "This sort of defect wasn't checked systematically, but donors' levels deeper than 0.1 eV were 0.4 eV from measured ones on average, and anion vacancies' 0.6 eV; formation energies were 0.5 eV off for Schottky and Frenkel pairs, nearly all in halides, and a like calculation of neutral oxygen vacancies was 0.8 eV off."}}, "run_times": {"this_property": ["Our DFT code, r²SCAN single point, 2 runs (4 atoms): 3 s (4×4×4 k-mesh) and 3 s (6×6×6 k-mesh) on 4 vCPUs (AMD EPYC).", "Our DFT code, r²SCAN single point with band energies, 2 runs (4 atoms, 4×4×4 k-mesh): 3 s (bands at 11 k-points) and 4 s (bands at 32 k-points) on 4 vCPUs (AMD EPYC).", "Our DFT code, HSE06 single point with band energies (4 atoms, 4×4×4 k-mesh, bands at 1 k-point): 14 s on 16 vCPUs (AMD EPYC).", "Our DFT code, r²SCAN single point with band energies (4 atoms, 5×5×5 k-mesh, bands at 4 k-points): 5 s on 4 vCPUs (AMD EPYC).", "Our DFT code, r²SCAN DFPT Γ-point phonons, permittivity and Born charges with their ground state (4 atoms, 5×5×5 k-mesh, further k-points of its own for the field's response): 35 s on 4 vCPUs (AMD EPYC).", "pydefect, finite-size charge corrections, 5 runs: 2 s each on 4 vCPUs, summing to 10 s.", "Its runs, timed or not, include those on the perfect crystal, and any on an element, but not those behind its hull of competing phases."]}}